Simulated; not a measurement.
{"formula": "Sr6Si2ON", "space_group": "Fm-3m", "property": "relaxed structure and formation energy", "method": {"name": "r²SCAN+rVV10", "program": "dft"}, "notes": ["A learned potential took the relaxation's first steps, and DFT finished it. No distortion of lower symmetry was looked for, except any that an order of spins or orbitals brings, so the crystal may be unstable against one.", "The hull is built from a list of measured and predicted phases of these elements, in the same method. Most of those were relaxed by a learned potential and then loosely by DFT, which in a few left the potential's cell as it was.", "The states at the Fermi level are averaged over about 0.1 eV.", "Our list of phases has no other structure of this formula, so none was compared."], "values": {"formation_energy_eV_per_atom": -1.069, "energy_above_hull_meV_per_atom": 64, "cohesive_energy_eV_per_atom": 3.96, "band_gap_eV": 0.0, "states_at_fermi_level_per_eV_per_atom": 0.55, "unenhanced_sommerfeld_coefficient_mJ_per_K2_per_mol_of_atoms": 1.29, "density_g_per_cm3": 3.91, "volume_Å3_per_atom": 25.96, "magnetic_order": "none", "dimensions_of_bonding": 3, "is_polar": false, "nearest_neighbours_Å": {"Sr–N": 2.52, "Sr–O": 2.55, "Sr–Si": 3.58}, "neighbours": {"Sr": "1 N at 2.52 Å, 1 O at 2.55 Å (N–Sr–O 180°), 8 Sr (4 at 3.56 and 4 at 3.60 Å) and 4 Si at 3.58 Å", "Si": "12 Sr at 3.58 Å [cuboctahedron]", "O": "6 Sr at 2.55 Å [OSr₆ octahedron]", "N": "6 Sr at 2.52 Å [NSr₆ octahedron]"}, "lowest_mixture_of_other_formulas": [{"formula": "Sr3SiO", "space_group": "Pnma", "share_of_atoms": 0.5, "formation_energy_eV_per_atom": -1.528, "structure_is_from": "the Materials Project"}, {"formula": "Sr5Si2N6", "space_group": "C2/c", "share_of_atoms": 0.217, "formation_energy_eV_per_atom": -1.261, "structure_is_from": "the Materials Project"}, {"formula": "Sr2Si", "space_group": "Pnma", "share_of_atoms": 0.2, "formation_energy_eV_per_atom": -0.48, "structure_is_from": "the Materials Project"}, {"formula": "Sr", "share_of_atoms": 0.083}], "energy_above_that_mixture_meV_per_atom": 64}, "structure": {"cell": {"a": 10.127}, "sites": [["Sr", "24e", 0.2514, 0, 0], ["Si", "8c", 0.25, 0.25, 0.25], ["O", "4a", 0, 0, 0], ["N", "4b", 0.5, 0.5, 0.5]], "relaxed_in": "r²SCAN+rVV10", "before_relaxation": {"source": "a calculated one from the Alexandria database", "space_group": "Fm-3m", "cell": {"a": 10.224}, "sites": [["Sr", "24e", 0.2517, 0, 0], ["Si", "8c", 0.25, 0.25, 0.25], ["O", "4a", 0, 0, 0], ["N", "4b", 0.5, 0.5, 0.5]]}}, "notes_on_the_results": {"notes": ["The formation energy is relative to fcc Sr (ferromagnetic in r²SCAN+rVV10, unlike the real metal; the moments lower that metal by about 8 meV per Sr atom), diamond Si, O₂ molecules and N₂ molecules.", "No lower state came from starting with parallel or opposed spins. The first, coarse run had moments, which died in the relaxation."], "on_the_method": {"known_error": "On compounds with a large volume per atom in our tests, it missed measured formation enthalpies by 0.06 eV per atom and volumes by 1.7% on average. Its competing phases and elements may have used any of our builds. Put on one zero, their energies agreed within 0.13 meV per atom in nine of ten, but about one magnetic run in fifty ended in another state."}}, "run_times": {"relaxation_and_ground_state": ["The learned potential PET-MAD, first guess at the structure, which DFT may not use (10 atoms): 9 s on 4 vCPUs (AMD EPYC).", "r²SCAN+rVV10 single point, 5 runs (10 atoms): from 7 s (6×6×6 k-mesh, light settings) to 14 s (6×6×6 k-mesh, spin-polarised, light settings) on 4 vCPUs (AMD EPYC), summing to 57 s.", "r²SCAN+rVV10 single point, 2 runs (20 atoms, 108 k-points, spin-polarised, light settings): 9 to 13 s each on 16 vCPUs (AMD EPYC).", "r²SCAN+rVV10 relaxation, 3 runs (10 atoms): from 6 s (7×7×7 k-mesh, 2 steps) to 14 s (5×5×5 k-mesh, spin-polarised, 5 steps) on 16 vCPUs (AMD EPYC), summing to 31 s.", "r²SCAN+rVV10 single point with band energies (10 atoms, 6×6×6 k-mesh, bands at 47 k-points): 6 s on 16 vCPUs (AMD EPYC).", "Together these used 20 vCPU-minutes."]}}